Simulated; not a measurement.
{"formula": "NiAl2O4", "space_group": "Cm", "property": "magnetic ground state among collinear orders", "method": {"name": "r²SCAN+U (U = 2.4 eV on Ni)", "program": "dft", "known_error": "On oxides and halides with a U in our tests, it told rightly whether a magnet has a net moment or is an antiferromagnet in 158 of 184, missed measured ordered moments by 0.3 μB on average, and gave an order to 10 of 11 that really have none. Its competing phases and elements may have used any of our builds. Put on one zero, their energies agreed within 0.13 meV per atom in nine of ten, but about one magnetic run in fifty ended in another state."}, "notes": ["The moments are spins alone, and a site's is that within a sphere whose radius is about 0.4 of its atom's shortest bond.", "A label such as Ni1 counts that element's sites, in the structure's order.", "In our tests on oxides of divalent Mn or Ni, the gap in r²SCAN with a U was mostly too narrow, by up to 1.8 eV."], "caution": "Some of these results are doubtful; see the notes after them.", "values": {"magnetic_order": "antiferromagnetic", "kind_of_order_is_decided_in_this_method": true, "net_moment_μB_per_formula_unit": 0.0, "site_moments_μB": {"Ni1": [1.68, -1.68], "Ni2": [1.65, -1.65], "Ni3": [1.64, -1.64], "Ni4": [1.68, -1.68], "Ni5": [1.68, -1.68], "Ni6": [1.67, -1.67], "Ni7": [1.64, -1.64], "Ni8": [1.66, -1.66], "Ni9": [1.68, -1.68], "Ni10": [1.68, -1.68], "O1": [0.04, -0.04], "O3": [0.04, -0.04], "O5": [0.03, -0.03], "O6": [0.04, -0.04], "O8": [0.04, -0.04], "O9": [0.04, -0.04], "O10": [0.04, -0.04], "O11": [0.04, -0.04], "O13": [0.04, -0.04], "O15": [0.04, -0.04], "O16": [0.04, -0.04], "O17": [0.03, -0.03], "O18": [0.04, -0.04], "O20": [0.04, -0.04], "O21": [0.08, -0.08], "O22": [0.08, -0.08], "O24": [0.08, -0.08], "O26": [0.04, -0.04], "O27": [0.08, -0.08], "O28": [0.04, -0.04], "O29": [0.08, -0.08], "O30": [0.08, -0.08]}, "list_of_orders": [{"order": "the ground state's order (spins opposed in none of the Ni1–Ni10 pairs at 2.82 Å, none of the Ni1–Ni4 pairs at 2.82 Å, none of the Ni6–Ni9 pairs at 2.82 Å, none of the Ni4–Ni5 pairs at 2.83 Å and all of the Ni6–Ni7 pairs at 3.26 Å)", "energy_meV_per_magnetic_atom": -8.2}, {"order": "spins opposed in none of the Ni1–Ni10 pairs at 2.82 Å, none of the Ni1–Ni4 pairs at 2.82 Å, none of the Ni6–Ni9 pairs at 2.82 Å, all of the Ni4–Ni5 pairs at 2.83 Å and none of the Ni6–Ni7 pairs at 3.26 Å", "energy_meV_per_magnetic_atom": -6.1}, {"order": "spins opposed in all of the Ni1–Ni10 pairs at 2.82 Å, none of the Ni1–Ni4 pairs at 2.82 Å, all of the Ni6–Ni9 pairs at 2.82 Å, none of the Ni4–Ni5 pairs at 2.83 Å and none of the Ni6–Ni7 pairs at 3.26 Å", "energy_meV_per_magnetic_atom": -5.7}, {"order": "parallel spins", "energy_meV_per_magnetic_atom": 0}]}, "structure": {"cell": {"a": 9.889, "b": 5.715, "c": 23.362, "beta": 98.15}, "sites": [["Ni", "2a", 0, 0, 0], ["Ni", "2a", 0, 0, 0.4996], ["Ni", "2a", 0.1176, 0, 0.3726], ["Ni", "2a", 0.1969, 0, 0.0997], ["Ni", "2a", 0.3937, 0, 0.2], ["Ni", "2a", 0.4081, 0, 0.7009], ["Ni", "2a", 0.5264, 0, 0.5768], ["Ni", "2a", 0.5932, 0, 0.299], ["Ni", "2a", 0.6063, 0, 0.8002], ["Ni", "2a", 0.8032, 0, 0.9003], ["Al", "2a", 0.0634, 0, 0.2266], ["Al", "2a", 0.2009, 0, 0.5978], ["Al", "2a", 0.2758, 0, 0.8269], ["Al", "2a", 0.3308, 0, 0.9737], ["Al", "2a", 0.4632, 0, 0.4237], ["Al", "2a", 0.6698, 0, 0.0267], ["Al", "2a", 0.7238, 0, 0.1723], ["Al", "2a", 0.7928, 0, 0.3974], ["Al", "2a", 0.8724, 0, 0.6236], ["Al", "2a", 0.9375, 0, 0.7753], ["Al", "4b", 0.0535, 0.25, 0.9005], ["Al", "4b", 0.1574, 0.2518, 0.7013], ["Al", "4b", 0.2458, 0.2459, 0.4992], ["Al", "4b", 0.3407, 0.2518, 0.2991], ["Al", "4b", 0.447, 0.2498, 0.0999], ["O", "2a", 0.0371, 0, 0.1474], ["O", "2a", 0.0624, 0, 0.6504], ["O", "2a", 0.1486, 0, 0.9463], ["O", "2a", 0.1597, 0, 0.4561], ["O", "2a", 0.2468, 0, 0.7473], ["O", "2a", 0.2449, 0, 0.2543], ["O", "2a", 0.3316, 0, 0.5462], ["O", "2a", 0.3567, 0, 0.0519], ["O", "2a", 0.4328, 0, 0.3462], ["O", "2a", 0.4581, 0, 0.8535], ["O", "2a", 0.5411, 0, 0.1455], ["O", "2a", 0.573, 0, 0.6606], ["O", "2a", 0.6432, 0, 0.9476], ["O", "2a", 0.6521, 0, 0.4508], ["O", "2a", 0.7582, 0, 0.7471], ["O", "2a", 0.7495, 0, 0.2495], ["O", "2a", 0.8381, 0, 0.5457], ["O", "2a", 0.852, 0, 0.0533], ["O", "2a", 0.9203, 0, 0.3455], ["O", "2a", 0.9637, 0, 0.8534], ["O", "4b", 0.0161, 0.2451, 0.7475], ["O", "4b", 0.0882, 0.253, 0.0529], ["O", "4b", 0.1161, 0.2312, 0.5497], ["O", "4b", 0.1945, 0.2473, 0.8532], ["O", "4b", 0.2098, 0.2711, 0.3486], ["O", "4b", 0.2934, 0.2392, 0.6492], ["O", "4b", 0.3054, 0.2523, 0.1459], ["O", "4b", 0.3835, 0.2599, 0.4489], ["O", "4b", 0.4116, 0.2466, 0.9466], ["O", "4b", 0.4826, 0.2535, 0.253]], "relaxed_in": "r²SCAN+U (U = 2.4 eV on Ni)", "starting_structure": "a calculated one from the Materials Project"}, "ground_state": {"method": "r²SCAN+U", "program": "dft", "energy_above_hull_meV_per_atom": 33}, "notes_on_the_results": {"notes": ["By their coarse meshes of k-points, the list's energies can be several meV off.", "The crystal lies 33 meV per atom above another structure of this formula, one from OQMD in space group P4_122.", "Spins are parallel out to 2.83 Å, and opposed in all of the Ni6–Ni7 pairs at 3.28 Å and in all of the Ni3–Ni8 pairs at 3.33 Å.", "This is the lowest state found from 55 collinear starts. The list's distances and energies, per Ni, are from rougher runs with fewer k-points, on the structure relaxed from parallel spins. With the two compared states relaxed and with the full k-points, this state lies 8.6 meV per Ni below parallel spins. The list leaves out further states, from −5.7 up.", "The electrons with a U may settle in several states, and this is the lowest that a search found in this cell."]}}